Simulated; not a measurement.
{"formula": "ScCo2In", "space_group": "Pmma", "property": "Bader charges", "method": {"name": "r²SCAN, with Bader's analysis of the density", "program": "our DFT code", "known_error": "In our tests on over 100 crystals, our DFT code's and VASP's mean charges of an element differed by 0.01 e in the median, and by about 0.3 e at most, in perchlorates, where our DFT code's match a calculation with all the electrons."}, "notes": ["Sites are numbered by element in the order of the structure's list, and are given only where an element's atoms differ by 0.05 e or more.", "A Bader charge is not an oxidation state: in a salt it's usually smaller, and in an alloy it also counts how the atoms share the space.", "Our own script averages the atoms' charges, and gives any maximum of the density on a bond between two like atoms of a non-metal or metalloid to those atoms.", "Electrons between the atoms, as in an electride, count as an atom's unless the density has a maximum there.", "The remaining notes are on the crystal's structure and ground state.", "r²SCAN puts the magnetic metals Cr, Fe and Co too low in energy beside many of their compounds, so one that has been made can seem unstable, most of all where that element is among its competing phases.", "r²SCAN can give a metal moments that are too large, or that the real one lacks, and can choose the wrong order."], "caution": "The crystal's structure or ground state is in some doubt; see the notes after the results.", "structure": {"cell": {"a": 4.816, "b": 3.943, "c": 6.977}, "sites": [["Sc", "2e", 0.25, 0, 0.2822], ["Co", "2b", 0, 0.5, 0], ["Co", "2e", 0.25, 0, 0.9117], ["In", "2f", 0.25, 0.5, 0.6364]], "relaxed_in": "r²SCAN", "starting_structure": "a calculated one from the Alexandria database"}, "values": {"mean_charges_e": {"Sc": 1.5, "Co": -0.45, "In": -0.61}, "charges_of_unlike_sites_e": {"Co1": -0.32, "Co2": -0.57}, "mean_basin_volumes_Å3": {"Sc": 12.0, "Co": 14.2, "In": 25.9}}, "ground_state": {"method": "r²SCAN", "program": "our DFT code", "energy_above_hull_meV_per_atom": 4, "magnetic_order": "antiferromagnetic", "kind_of_order_is_decided_in_this_method": false}, "notes_on_the_results": {"notes": ["The remaining notes are on the crystal's structure and ground state.", "The magnetic order is undecided, since the lowest states are too close to rank with confidence."]}, "run_times": {"this_property": ["Our DFT code, r²SCAN single point with Bader charges (16 atoms, 330 k-points, spin-polarised): 47 s on 16 vCPUs (AMD EPYC)."]}}